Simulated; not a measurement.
{"formula": "Nb6MoNi", "space_group": "I4/mmm", "property": "plasma frequency and Fermi velocity", "method": {"name": "r²SCAN", "program": "The DFT code and BoltzTraP2 26.3.1", "known_error": "In our tests on 28 metals, its plasma frequencies missed the measured ones by 13% in the median and were mostly too high, most of all in the magnets Fe and FeSn, at 1.7 and 2.6 times the measured."}, "notes": ["BoltzTraP2 interpolated the bands from 338 irreducible k-points. The sums over the Fermi surface are at 300 K, without spin–orbit coupling. The plasma frequency is Drude's, unscreened. All electrons are taken to have one mean free path λ, which isn't calculated. Correlations that make electrons heavier are left out."], "values": {"plasma_frequency_eV": 4.6, "rms_fermi_velocity_1e5_m_per_s": 4.52, "resistivity_times_mean_free_path_1e-16_ohm_m2": 11.6, "lowest_plasma_frequency_eV": 3.8, "highest_plasma_frequency_eV": 4.96, "resistivity_times_mean_free_path_along_best_axis_1e-16_ohm_m2": 10.2, "resistivity_times_mean_free_path_along_worst_axis_1e-16_ohm_m2": 16.0}, "structure": {"cell": {"a": 4.55, "c": 13.017}, "sites": [["Nb", "4e", 0, 0, 0.2482], ["Nb", "8g", 0, 0.5, 0.1204], ["Mo", "2a", 0, 0, 0], ["Ni", "2b", 0, 0, 0.5]], "relaxed_in": "r²SCAN", "starting_structure": "a calculated one from the Alexandria database"}, "ground_state": {"method": "r²SCAN", "program": "dft", "energy_above_hull_meV_per_atom": 78, "magnetic_order": "none"}, "notes_on_the_results": {"notes": ["The plasma frequency is 4.96 eV in the ab plane and 3.80 along c, with a root mean square of 4.60. On their own k-mesh, these sums have 0.67 states per eV and atom at the Fermi level.", "The resistivity times λ is 10.2 × 10⁻¹⁶ Ω m² in the ab plane and 16.0 along c, with a harmonic mean of 11.6."]}, "run_times": {"this_property": ["r²SCAN single point with band energies, 2 runs (8 atoms, 400 k-points): 15 s (bands at 65 k-points) and 22 s (bands at 153 k-points) on 4 vCPUs (AMD EPYC).", "r²SCAN single point with band energies, 3 runs (8 atoms, 400 k-points): from 6 s (bands at 338 k-points) to 14 s (bands at 320 k-points) on 16 vCPUs (AMD EPYC), summing to 33 s.", "BoltzTraP2, band interpolation and Boltzmann transport, 3 runs (8 atoms, 8 bands): from 5 s (65 irreducible k-points) to 7 s (338 irreducible k-points) on 4 vCPUs (AMD EPYC), summing to 17 s.", "Together these used 12 vCPU-minutes."]}}